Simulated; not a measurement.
{"formula": "WCo3Al2", "space_group": "P4/mmm", "property": "relaxed structure and formation energy", "method": {"name": "r²SCAN", "program": "dft", "known_error": "On magnetic metals in our tests, it missed measured formation enthalpies by 0.08 eV per atom and volumes by 2% on average. Its competing phases and elements may have used any of our builds. Put on one zero, their energies agreed within 0.13 meV per atom in nine of ten, but about one magnetic run in fifty ended in another state."}, "notes": ["A learned potential took the relaxation's first steps, and DFT finished it. No distortion of lower symmetry was looked for, except any that an order of spins or orbitals brings, so the crystal may be unstable against one.", "The values with spin–orbit coupling rest on a further run, with no atom moved and the spins started along c. All the others leave it out.", "The hull is built from a list of measured and predicted phases of these elements, in the same method. Most of those were relaxed by a learned potential and then loosely by DFT, which in a few left the potential's cell as it was.", "In our tests the cohesive energies of 22 transition metals missed by 0.4 eV per atom on average, and a compound carries its elements' errors in proportion.", "The states at the Fermi level are averaged over about 0.1 eV.", "A label such as Co1 counts that element's sites, in the structure's order.", "The formation energy is relative to bcc W, ferromagnetic fcc Co (lower in r²SCAN than its usual form) and fcc Al.", "Our list of phases has no other structure of this formula, so none was compared.", "r²SCAN puts the magnetic metals Cr, Fe and Co too low in energy beside many of their compounds, so one that has been made can seem unstable, most of all where that element is among its competing phases. In our tests, the formation energies of CoSb, Co₂P, Zr₂Co, HfCo₂, FeGe, FeSi and Cr₃Si lay about 0.1 to 0.2 eV per atom above measured ones, but those of Pt's alloys with Cr or Fe (CrPt₃, FePt, FePt₃ and Fe₃Pt) lay about as far below.", "r²SCAN can give a metal moments that are too large, or that the real one lacks, and can choose the wrong order."], "structure": {"cell": {"a": 2.778, "c": 9.364}, "sites": [["W", "1a", 0, 0, 0], ["Co", "1d", 0.5, 0.5, 0.5], ["Co", "2h", 0.5, 0.5, 0.1843], ["Al", "2g", 0, 0, 0.3453]], "relaxed_in": "r²SCAN", "before_relaxation": {"source": "a calculated one from the Alexandria database", "space_group": "P4/mmm", "cell": {"a": 2.772, "c": 9.433}, "sites": [["W", "1a", 0, 0, 0], ["Co", "1d", 0.5, 0.5, 0.5], ["Co", "2h", 0.5, 0.5, 0.1862], ["Al", "2g", 0, 0, 0.3442]]}}, "values": {"formation_energy_eV_per_atom": -0.31, "energy_above_hull_meV_per_atom": 48, "cohesive_energy_eV_per_atom": 5.2, "band_gap_eV": 0.0, "states_at_fermi_level_per_eV_per_atom": 0.36, "unenhanced_sommerfeld_coefficient_mJ_per_K2_per_mol_of_atoms": 0.84, "density_g_per_cm3": 9.53, "volume_Å3_per_atom": 12.04, "magnetic_order": "antiferromagnetic", "kind_of_order_is_decided_in_this_method": true, "net_moment_μB_per_formula_unit": 0.0, "formation_energy_with_spin_orbit_eV_per_atom": -0.305, "band_gap_with_spin_orbit_eV": 0.0, "states_at_fermi_level_with_spin_orbit_per_eV_per_atom": 0.36, "dimensions_of_bonding": 3, "is_polar": false, "nearest_neighbours_Å": {"Co–Al": 2.44, "W–Co": 2.61}, "neighbours": {"W": "8 Co at 2.61 Å and 4 W at 2.78 Å [cuboctahedron]", "Co1": "8 Al at 2.44 Å and 4 Co at 2.78 Å", "Co2": "4 Al at 2.48 Å, 4 W at 2.61 Å and 4 Co at 2.78 Å", "Al": "8 Co (4 at 2.44 and 4 at 2.48 Å) and 4 Al at 2.78 Å"}, "shortest_distances_of_other_pairs_Å": {"W–Al": 3.23}, "lowest_mixture_of_other_formulas": [{"formula": "CoAl", "space_group": "Pm-3m", "share_of_atoms": 0.667, "formation_energy_eV_per_atom": -0.537, "structure_is_from": "the Materials Project"}, {"formula": "Co", "share_of_atoms": 0.167}, {"formula": "W", "share_of_atoms": 0.167}], "energy_above_that_mixture_meV_per_atom": 48}, "run_times": {"relaxation_and_ground_state": ["r²SCAN single point, 26 runs: from 6 s (6 atoms, 512 k-points, light settings) to 27 s (12 atoms, 256 k-points, spin-polarised, light settings) on 4 vCPUs (AMD EPYC), summing to 6.6 min.", "r²SCAN single point, 3 runs (12 atoms, spin-polarised): from 10 s (600 k-points) to 15 s (624 k-points) on 16 vCPUs (AMD EPYC), summing to 38 s.", "r²SCAN relaxation, 2 runs (6 atoms, 512 k-points, spin-polarised): 28 s (7 steps) and 29 s (8 steps) on 4 vCPUs (AMD EPYC).", "r²SCAN relaxation, 8 runs: from 9 s (6 atoms, 1,296 k-points, 5 steps) to 28 s (12 atoms, 624 k-points, spin-polarised, 6 steps) on 16 vCPUs (AMD EPYC), summing to 2.4 min.", "r²SCAN single point with band energies (12 atoms, 675 k-points, bands at 157 k-points, spin-polarised): 18 s on 16 vCPUs (AMD EPYC).", "r²SCAN single point with density of states (12 atoms, 144 k-points, 1,152-point k-mesh for the density of states, spin-polarised): 13 s on 16 vCPUs (AMD EPYC).", "r²SCAN+SOC single point with density of states (12 atoms, 144 k-points, 1,152-point k-mesh for the density of states): 26 s on 16 vCPUs (AMD EPYC).", "Together these used 94 vCPU-minutes."]}}